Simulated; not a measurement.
{"material": "amorphous La₁O₀.₉₁N₀.₃₉ on monolayer MoTe₂", "family": "amorphous insulators on monolayer channels", "design": {"channel": "MoTe2", "host": "La", "guest": null, "share": 0.3, "nitrogen": 0.3}, "what": "one periodic stack of amorphous La₁O₀.₉₁N₀.₃₉ and monolayer MoTe₂, with two interfaces", "formula": "La54Mo12H8N22O52Te24", "method": "A stack is periodic, with one perfect trigonal prismatic sheet of 12 formula units between the two faces of a film of the insulator. The film was melted and quenched alone by the learned potential PET-MAD, with every mass set to 25 u, and four hydrogens on each face, which extra anions balance (two H₂O in an oxide). Restraints kept it within 21 Å, the anions apart, and each hydrogen on an anion near its face. That potential, with D3's dispersion, laid the sheet on the film and set the stack's height. Then r²SCAN+rVV10 relaxed its atoms for up to about eight steps at Γ, and r²SCAN at one other k-point lined up the sheet and the film's middle by the potentials at their atoms. The insulator's edges are medians over 6 cells of the glass alone, which PET-MAD quenched and r²SCAN relaxed. They are from PBE0 with 1/ε∞ of exact exchange, in one snapshot of PET-MAD's zero-point and 300 K vibrations. The sheet is cut from the 2H crystal, as r²SCAN+rVV10 relaxes that. Its edges are the free sheet's in HSE06, each moved as spin–orbit coupling moves r²SCAN's. The code is our DFT code, but for the crystal, the spin–orbit shifts and the glass's ε∞, which are VASP's.", "check_against_measurements": {"summary": "This method failed its check, against 20 barriers for holes by photoemission on MoS₂ and WS₂ of one or more layers. A change of insulator was 1.31 eV off (root mean square), where 0.5 was allowed and predicting no change gives 1.28. The values were 1.0 eV off, and the worst, one each of TiO₂ and ZnO, 2.5 eV. Three changes of channel on silica were 0.95 eV off, against 0.57. Six conduction edges by internal photoemission were from 0.4 eV too low to 1.4 eV too high. These figures are from before hydrogen was tethered to the anions in the melt. The channel's gap, which the barrier for electrons subtracts, is unchecked, as are the density, the permittivity and the bonds.", "properties": {}}, "caveats": ["The barriers rest on the dipoles of the film's faces, which the potential and the assumed amount of hydrogen set, and the standard errors leave that out. The potential feels no long-range field, and nothing keeps a film unpolarised. So a stack's barriers are for the film's middle, between faces whose own can differ by 2 eV. An insulator that is grown on a sheet may meet it quite differently, and its screening of the sheet's gap isn't included.", "A stack has a gap if r²SCAN gives it over 0.3 eV at its one k-point. The others are averaged in, and the mean is unsound if they are the majority.", "By our own rule, a cell is partly crystallised if its cations' strongest Bragg peak is over half a perfect crystal's. Glassy ones have 0.15 to 0.4 of it, and some lie between.", "The hybrid's gaps of these glasses can miss those of real films by about 2 eV either way. Silica's is 9.9 eV against a measured 8.9 (Afanas'ev and Stesmans, 2000).", "The quick quench leaves defects in some films, such as molecules of water, or silicon with under four anions."], "this_stack": {"electron_barrier_ev": null, "hole_barrier_ev": null, "r2scan_gap_at_one_k_point_ev": 0.035}, "mean_of_all_stacks": {"electron_barrier_ev": null, "hole_barrier_ev": null, "percent_with_a_gap": 0.0}, "partly_crystallised": false, "strongest_bragg_peak_of_the_cations": 0.427, "closest_pair_across_without_hydrogen": {"atoms": "Te–N", "angstrom": 2.61}, "hydrogens_on_no_anion": 0, "oxygens_with_two_or_more_hydrogens": 0, "quench_ps": 14.7, "structure_from_learned_potential": {"lattice_angstrom": [[12.271, 0.0, 0.0], [-6.135, 10.627, 0.0], [0.0, 0.0, 27.375]], "sites_fractional": [["Mo", 0.2039, 0.7187, 0.0553], ["Te", 0.8724, 0.3846, 0.9889], ["Te", 0.8697, 0.3824, 0.1214], ["Mo", 0.3725, 0.0534, 0.055], ["Te", 0.0376, 0.7145, 0.9887], ["Te", 0.0386, 0.7175, 0.1213], ["Mo", 0.2035, 0.2172, 0.0553], ["Te", 0.8761, 0.8853, 0.9874], ["Te", 0.8736, 0.8835, 0.1197], ["Mo", 0.3759, 0.5518, 0.0543], ["Te", 0.0394, 0.2187, 0.9884], ["Te", 0.0354, 0.2134, 0.1212], ["Mo", 0.5368, 0.8846, 0.0525], ["Te", 0.2033, 0.5489, 0.9919], ["Te", 0.2076, 0.551, 0.12], ["Mo", 0.5385, 0.3819, 0.0553], ["Te", 0.2053, 0.0515, 0.9892], ["Te", 0.2034, 0.0499, 0.1204], ["Mo", 0.7092, 0.721, 0.053], ["Te", 0.3728, 0.3826, 0.99], ["Te", 0.3726, 0.3843, 0.1204], ["Mo", 0.8747, 0.0495, 0.0536], ["Te", 0.5411, 0.7197, 0.9878], ["Te", 0.5434, 0.7227, 0.1171], ["Mo", 0.7046, 0.2196, 0.0539], ["Te", 0.3685, 0.885, 0.9887], ["Te", 0.3728, 0.8862, 0.1189], ["Mo", 0.8735, 0.5505, 0.0555], ["Te", 0.5373, 0.2168, 0.9882], ["Te", 0.5394, 0.2171, 0.1209], ["Mo", 0.0386, 0.8823, 0.0542], ["Te", 0.7061, 0.5489, 0.99], ["Te", 0.7053, 0.5532, 0.1198], ["Mo", 0.0348, 0.3802, 0.0558], ["Te", 0.7062, 0.0521, 0.9882], ["Te", 0.705, 0.0492, 0.1163], ["La", 0.4748, 0.2581, 0.8154], ["La", 0.9652, 0.9002, 0.6047], ["O", 0.2331, 0.6331, 0.788], ["La", 0.9206, 0.2879, 0.5668], ["La", 0.0887, 0.6667, 0.7508], ["O", 0.0721, 0.0833, 0.5546], ["La", 0.2561, 0.937, 0.5282], ["La", 0.8485, 0.9726, 0.842], ["N", 0.5357, 0.0739, 0.4768], ["La", 0.7663, 0.3975, 0.7001], ["O", 0.1182, 0.9213, 0.2637], ["La", 0.5649, 0.9669, 0.8625], ["La", 0.5317, 0.0507, 0.7287], ["La", 0.511, 0.4738, 0.7246], ["O", 0.2266, 0.9078, 0.7501], ["La", 0.8866, 0.5793, 0.5665], ["O", 0.6136, 0.8659, 0.5043], ["O", 0.0266, 0.4238, 0.7294], ["N", 0.1033, 0.3795, 0.839], ["O", 0.8281, 0.2976, 0.4265], ["O", 0.7215, 0.4264, 0.3619], ["La", 0.1631, 0.9684, 0.3517], ["O", 0.4998, 0.3543, 0.4271], ["La", 0.5866, 0.1718, 0.5532], ["La", 0.4043, 0.5076, 0.419], ["N", 0.6465, 0.8665, 0.8144], ["N", 0.9324, 0.2326, 0.2849], ["O", 0.0683, 0.7105, 0.8329], ["O", 0.9597, 0.2231, 0.4916], ["N", 0.3897, 0.1038, 0.3563], ["O", 0.6503, 0.1878, 0.2952], ["La", 0.4258, 0.2193, 0.6455], ["O", 0.6142, 0.5036, 0.2734], ["O", 0.8966, 0.9497, 0.6821], ["O", 0.3352, 0.8014, 0.5179], ["La", 0.6634, 0.891, 0.5881], ["N", 0.7666, 0.7659, 0.5663], ["O", 0.0619, 0.439, 0.3697], ["La", 0.3281, 0.6121, 0.5381], ["La", 0.4284, 0.7085, 0.6823], ["O", 0.4782, 0.7045, 0.5989], ["N", 0.0491, 0.0746, 0.3396], ["O", 0.2967, 0.8429, 0.2911], ["O", 0.4499, 0.6276, 0.753], ["La", 0.8318, 0.6296, 0.8246], ["La", 0.2398, 0.3146, 0.8703], ["O", 0.2252, 0.6982, 0.674], ["La", 0.8382, 0.3208, 0.3387], ["La", 0.814, 0.9576, 0.3592], ["La", 0.7234, 0.7999, 0.7348], ["O", 0.0481, 0.7379, 0.3689], ["O", 0.9107, 0.8578, 0.7878], ["O", 0.1779, 0.2966, 0.2444], ["O", 0.3487, 0.8245, 0.8721], ["O", 0.0295, 0.8162, 0.6836], ["O", 0.4805, 0.0575, 0.8124], ["La", 0.1743, 0.2481, 0.6102], ["La", 0.6949, 0.7842, 0.2431], ["O", 0.1468, 0.4338, 0.563], ["O", 0.2787, 0.4738, 0.6756], ["N", 0.955, 0.521, 0.2858], ["O", 0.2068, 0.1018, 0.6617], ["O", 0.1842, 0.3149, 0.4288], ["O", 0.396, 0.3756, 0.5987], ["N", 0.0752, 0.7988, 0.5737], ["N", 0.665, 0.6002, 0.7756], ["N", 0.8401, 0.9835, 0.2227], ["N", 0.6724, 0.4073, 0.8662], ["La", 0.4644, 0.8348, 0.4499], ["La", 0.5276, 0.6371, 0.8322], ["O", 0.489, 0.6499, 0.221], ["N", 0.6551, 0.4012, 0.5335], ["N", 0.9517, 0.5394, 0.4919], ["La", 0.072, 0.9831, 0.734], ["O", 0.5235, 0.2505, 0.7303], ["La", 0.7096, 0.7521, 0.4745], ["La", 0.2175, 0.873, 0.6513], ["La", 0.0596, 0.1032, 0.4699], ["O", 0.7401, 0.2056, 0.7303], ["La", 0.7407, 0.4247, 0.451], ["N", 0.8557, 0.9611, 0.4419], ["La", 0.021, 0.7389, 0.453], ["N", 0.2416, 0.5593, 0.2684], ["N", 0.3483, 0.5372, 0.8886], ["O", 0.6259, 0.9248, 0.6845], ["O", 0.3696, 0.4032, 0.3375], ["La", 0.7449, 0.1007, 0.2348], ["La", 0.2271, 0.4507, 0.7623], ["La", 0.1942, 0.6066, 0.8687], ["O", 0.7418, 0.7324, 0.8774], ["La", 0.2513, 0.9242, 0.8355], ["La", 0.903, 0.2851, 0.8069], ["La", 0.0396, 0.0772, 0.2488], ["La", 0.057, 0.3985, 0.2324], ["La", 0.7488, 0.0903, 0.4636], ["O", 0.7341, 0.0974, 0.5622], ["La", 0.0996, 0.4775, 0.6517], ["N", 0.3883, 0.1455, 0.5564], ["La", 0.4027, 0.1296, 0.4398], ["O", 0.6017, 0.6597, 0.674], ["O", 0.8947, 0.4432, 0.6225], ["La", 0.1455, 0.6284, 0.3284], ["La", 0.1345, 0.2925, 0.3439], ["La", 0.3761, 0.4627, 0.2553], ["O", 0.6244, 0.4346, 0.6555], ["O", 0.279, 0.1254, 0.8489], ["O", 0.7837, 0.1196, 0.8593], ["N", 0.5805, 0.9043, 0.2644], ["O", 0.8154, 0.6481, 0.4278], ["O", 0.6447, 0.9942, 0.3875], ["N", 0.9912, 0.2424, 0.6363], ["La", 0.4468, 0.3482, 0.5184], ["La", 0.5145, 0.3218, 0.3372], ["La", 0.8552, 0.1147, 0.6959], ["La", 0.5921, 0.5727, 0.6007], ["O", 0.8722, 0.5188, 0.764], ["O", 0.479, 0.5527, 0.5064], ["O", 0.5549, 0.7144, 0.4154], ["La", 0.5132, 0.0044, 0.328], ["O", 0.289, 0.6003, 0.4498], ["La", 0.388, 0.7583, 0.2288], ["N", 0.3723, 0.3836, 0.8022], ["N", 0.1777, 0.9685, 0.4483], ["O", 0.9378, 0.1219, 0.7737], ["O", 0.4418, 0.0386, 0.6529], ["O", 0.7864, 0.7826, 0.3179], ["La", 0.0589, 0.4229, 0.4541], ["La", 0.8352, 0.6331, 0.3376], ["H", 0.6452, 0.483, 0.2446], ["H", 0.2504, 0.88, 0.276], ["H", 0.9172, 0.5337, 0.2544], ["H", 0.0946, 0.8626, 0.2371], ["H", 0.6363, 0.4353, 0.8941], ["H", 0.3938, 0.5817, 0.9199], ["H", 0.7115, 0.363, 0.8847], ["H", 0.7387, 0.719, 0.9121]]}, "structure_after_r2scan": {"lattice_angstrom": [[12.271, 0.0, 0.0], [-6.135, 10.627, 0.0], [0.0, 0.0, 27.375]], "sites_fractional": [["Mo", 0.2301, 0.762, 0.0551], ["Te", 0.8984, 0.4178, 0.9854], ["Te", 0.8969, 0.4151, 0.1233], ["Mo", 0.4122, 0.0866, 0.0558], ["Te", 0.0651, 0.7482, 0.986], ["Te", 0.0644, 0.751, 0.1236], ["Mo", 0.2309, 0.2609, 0.0549], ["Te", 0.899, 0.9164, 0.9845], ["Te", 0.8946, 0.9167, 0.1272], ["Mo", 0.4088, 0.5833, 0.0541], ["Te", 0.0629, 0.2479, 0.9871], ["Te", 0.0619, 0.2473, 0.1217], ["Mo", 0.5512, 0.9039, 0.0539], ["Te", 0.2288, 0.5836, 0.994], ["Te", 0.2295, 0.5822, 0.1155], ["Mo", 0.5486, 0.3977, 0.0559], ["Te", 0.2302, 0.0815, 0.9941], ["Te", 0.2267, 0.0799, 0.1155], ["Mo", 0.7354, 0.77, 0.0552], ["Te", 0.3975, 0.4155, 0.9873], ["Te", 0.3961, 0.4166, 0.1225], ["Mo", 0.9111, 0.075, 0.0548], ["Te", 0.5669, 0.7518, 0.9866], ["Te", 0.5652, 0.7525, 0.1214], ["Mo", 0.7281, 0.2677, 0.0537], ["Te", 0.3973, 0.9195, 0.9874], ["Te", 0.3985, 0.9175, 0.1226], ["Mo", 0.9151, 0.5828, 0.0553], ["Te", 0.5604, 0.2487, 0.9853], ["Te", 0.5643, 0.25, 0.1249], ["Mo", 0.0472, 0.8987, 0.0535], ["Te", 0.7316, 0.5828, 0.997], ["Te", 0.7323, 0.5848, 0.1152], ["Mo", 0.0493, 0.4044, 0.0544], ["Te", 0.7317, 0.0842, 0.9937], ["Te", 0.7329, 0.0861, 0.1117], ["La", 0.4903, 0.2744, 0.8151], ["La", 0.9358, 0.876, 0.6062], ["O", 0.2407, 0.6374, 0.7787], ["La", 0.9012, 0.2835, 0.5667], ["La", 0.0928, 0.6723, 0.7459], ["O", 0.0616, 0.0359, 0.5497], ["La", 0.2093, 0.9295, 0.5308], ["La", 0.8679, 0.9864, 0.8412], ["N", 0.5195, 0.0582, 0.4699], ["La", 0.7586, 0.4073, 0.7035], ["O", 0.1038, 0.9039, 0.2632], ["La", 0.5831, 0.9826, 0.8588], ["La", 0.5281, 0.0591, 0.7227], ["La", 0.515, 0.4865, 0.7235], ["O", 0.2585, 0.9177, 0.7396], ["La", 0.8519, 0.5498, 0.5716], ["O", 0.5822, 0.8509, 0.5075], ["O", 0.0293, 0.39, 0.7267], ["N", 0.1153, 0.3964, 0.8387], ["O", 0.8263, 0.2823, 0.4322], ["O", 0.7128, 0.3946, 0.3637], ["La", 0.1461, 0.9351, 0.3524], ["O", 0.4916, 0.3394, 0.4271], ["La", 0.547, 0.1354, 0.5534], ["La", 0.3945, 0.5095, 0.4165], ["N", 0.664, 0.8741, 0.8171], ["N", 0.9051, 0.1872, 0.2789], ["O", 0.088, 0.7284, 0.8272], ["O", 0.9539, 0.1997, 0.4986], ["N", 0.3723, 0.082, 0.3567], ["O", 0.6289, 0.1594, 0.2927], ["La", 0.4224, 0.2331, 0.6438], ["O", 0.5919, 0.4726, 0.2704], ["O", 0.8882, 0.9534, 0.6822], ["O", 0.2922, 0.7889, 0.5127], ["La", 0.646, 0.8901, 0.5927], ["N", 0.7369, 0.7583, 0.5666], ["O", 0.0441, 0.3909, 0.3703], ["La", 0.3133, 0.615, 0.5371], ["La", 0.416, 0.7164, 0.6899], ["O", 0.4512, 0.7106, 0.6018], ["N", 0.0326, 0.0468, 0.3439], ["O", 0.2798, 0.8121, 0.2986], ["O", 0.4665, 0.6396, 0.7585], ["La", 0.8491, 0.644, 0.8212], ["La", 0.2514, 0.3266, 0.8717], ["O", 0.2098, 0.6931, 0.6696], ["La", 0.8174, 0.2747, 0.3437], ["La", 0.7951, 0.9282, 0.3602], ["La", 0.7196, 0.8095, 0.7361], ["O", 0.0401, 0.7054, 0.3735], ["O", 0.918, 0.8623, 0.7874], ["O", 0.1627, 0.2674, 0.2479], ["O", 0.3623, 0.8394, 0.868], ["O", 0.0284, 0.818, 0.6858], ["O", 0.4953, 0.0719, 0.8082], ["La", 0.1546, 0.2222, 0.5936], ["La", 0.6706, 0.7484, 0.2462], ["O", 0.1405, 0.4308, 0.5588], ["O", 0.2927, 0.4947, 0.6794], ["N", 0.9489, 0.4871, 0.292], ["O", 0.2032, 0.1051, 0.6567], ["O", 0.1816, 0.2964, 0.4327], ["O", 0.377, 0.3674, 0.5972], ["N", 0.0365, 0.7726, 0.5728], ["N", 0.6804, 0.6005, 0.7704], ["N", 0.8168, 0.9458, 0.2124], ["N", 0.6859, 0.4277, 0.868], ["La", 0.4381, 0.8304, 0.4521], ["La", 0.5428, 0.6387, 0.8354], ["O", 0.4681, 0.6232, 0.2171], ["N", 0.6329, 0.3604, 0.5367], ["N", 0.9316, 0.5074, 0.5004], ["La", 0.0644, 0.9954, 0.7305], ["O", 0.5217, 0.2649, 0.7266], ["La", 0.6881, 0.7415, 0.4776], ["La", 0.2154, 0.8795, 0.6507], ["La", 0.0405, 0.0729, 0.4657], ["O", 0.7371, 0.2159, 0.7282], ["La", 0.727, 0.3974, 0.4537], ["N", 0.8317, 0.9431, 0.4427], ["La", 0.013, 0.7049, 0.4596], ["N", 0.2328, 0.5342, 0.2726], ["N", 0.36, 0.5525, 0.8909], ["O", 0.6152, 0.9341, 0.6871], ["O", 0.3647, 0.3884, 0.3385], ["La", 0.718, 0.0679, 0.234], ["La", 0.2329, 0.447, 0.7625], ["La", 0.2096, 0.6232, 0.8629], ["O", 0.7595, 0.7359, 0.8786], ["La", 0.2701, 0.9393, 0.8273], ["La", 0.9139, 0.3075, 0.8047], ["La", 0.0139, 0.0524, 0.2536], ["La", 0.041, 0.3728, 0.2385], ["La", 0.7384, 0.0744, 0.4652], ["O", 0.7169, 0.0939, 0.5607], ["La", 0.1032, 0.4666, 0.6491], ["N", 0.3579, 0.1417, 0.544], ["La", 0.3771, 0.1118, 0.4414], ["O", 0.5939, 0.6769, 0.6737], ["O", 0.8873, 0.4365, 0.6302], ["La", 0.1384, 0.5937, 0.3379], ["La", 0.1349, 0.2667, 0.3488], ["La", 0.3629, 0.4364, 0.2558], ["O", 0.6264, 0.4539, 0.652], ["O", 0.2956, 0.1379, 0.8469], ["O", 0.7985, 0.1334, 0.8551], ["N", 0.5663, 0.8716, 0.2681], ["O", 0.8075, 0.6231, 0.4317], ["O", 0.6819, 0.0334, 0.3783], ["N", 0.9881, 0.2324, 0.6298], ["La", 0.4425, 0.3487, 0.5157], ["La", 0.5051, 0.301, 0.3388], ["La", 0.8678, 0.1362, 0.6976], ["La", 0.562, 0.5757, 0.6026], ["O", 0.8868, 0.5031, 0.7708], ["O", 0.4626, 0.5532, 0.5029], ["O", 0.5411, 0.7199, 0.4127], ["La", 0.5019, 0.9867, 0.3326], ["O", 0.2635, 0.5892, 0.441], ["La", 0.3685, 0.7306, 0.2336], ["N", 0.3891, 0.3988, 0.8084], ["N", 0.1496, 0.9409, 0.448], ["O", 0.9617, 0.1217, 0.7705], ["O", 0.4422, 0.0525, 0.6417], ["O", 0.7773, 0.7513, 0.3165], ["La", 0.0481, 0.3949, 0.4573], ["La", 0.8305, 0.606, 0.3431], ["H", 0.6301, 0.4525, 0.2436], ["H", 0.2338, 0.8458, 0.281], ["H", 0.9068, 0.4999, 0.2616], ["H", 0.0837, 0.849, 0.2354], ["H", 0.6601, 0.4602, 0.8978], ["H", 0.4136, 0.615, 0.9176], ["H", 0.723, 0.3783, 0.8842], ["H", 0.7585, 0.7107, 0.912]]}, "definitions": "The barrier for holes is the channel's valence edge less the insulator's, and that for electrons is the insulator's conduction edge less the channel's. By our own rule, the glass's valence edge passes over one filled level for every 20 anions, which in oxides usually puts it 0.2 to 0.7 eV under the highest, and with nitrogen can put it further. Its conduction edge passes over up to as many empty levels that are spread over fewer than ten atoms.", "notes_on_the_results": {"why_null": "Most of this design's stacks have no gap, so charge can cross their interfaces and pin the line-up. The mean barriers are left null, as are those of each stack with no gap."}, "run_times": ["r²SCAN and HSE06 on the channel in our DFT code, 2 runs (3 to 12 atoms): 17 to 235 s each on 16 vCPUs (AMD EPYC, Intel Xeon).", "melt, quench and vibrations of the glass with PET-MAD, 6 runs (92 atoms): 809 to 1,671 s each on 4 vCPUs (AMD EPYC, Intel Xeon).", "r²SCAN relaxation of the glass in our DFT code, 6 runs (92 atoms): 412 to 1,314 s each on 16 vCPUs (AMD EPYC).", "levels of the glass in our DFT code, once with HSE06 and twice with dielectric-dependent PBE0, 6 runs (92 atoms): 327 to 481 s each on 16 vCPUs (AMD EPYC).", "melt and quench of the film with PET-MAD, 16 runs (136 atoms): 1,942 to 4,006 s each on 4 vCPUs (AMD EPYC).", "relaxation of the sheet on the film with PET-MAD and D3, 16 runs (172 atoms): 446 to 1,077 s each on 4 vCPUs (AMD EPYC).", "r²SCAN+rVV10 relaxation of the stack in our DFT code, 16 runs (172 atoms): 159 to 588 s each on 16 vCPUs (AMD EPYC, Intel Xeon)."]}